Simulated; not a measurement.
{"formula": "LaRh4Ir2", "space_group": "I4/mmm", "property": "optical response and colour of a metal", "method": {"name": "r²SCAN", "program": "dft", "known_error": "In our tests on 21 metals, its reflectance near 633 nm missed the measured one by 4 percentage points in the median, but by 19 to 28 in copper, TiN and AuAl₂, and in an earlier test by 38 in VN."}, "notes": ["The spectrum is that of independent particles, without local fields or spin–orbit coupling. The free electrons' damping isn't calculated, but taken as 0.1 eV. The transitions between bands are smeared by 0.1 eV, and their lifetimes, which would smooth peaks and dips, are left out.", "A reflectance is a flat surface's at normal incidence, and the colour is that of its mirror reflection in daylight. They and ε are means over polarisations. The film is free-standing and has that mean ε, and the sunlight is AM1.5G. The sphere is far smaller than the wavelength, and a value for a range is a mean over photon energy.", "r²SCAN misplaces the f levels of La, so the transitions from or to them are unreliable.", "The lowest plasmon is taken as the first energy at which ε₁ rises through zero with an ε₂ under 2, or under 5 if that zero is sharp. The strongest peak of energy loss can lie far higher. Over 8 eV ε₁ often grazes zero, so the plasmon can be many eV wide, and another zero could have counted. Its energy hasn't been tested against measurement."], "structure": {"cell": {"a": 6.618, "c": 5.228}, "sites": [["La", "2a", 0, 0, 0], ["Rh", "8h", 0.2991, 0.2991, 0], ["Ir", "4d", 0, 0.5, 0.25]], "relaxed_in": "r²SCAN", "starting_structure": "a calculated one from the Alexandria database"}, "values": {"unscreened_plasma_energy_of_free_electrons_eV": 4.85, "least_unscreened_plasma_energy_over_polarisations_eV": 4.33, "polarisation_of_plasmon_and_onset": "along c", "lowest_plasmon_eV": 9.34, "interband_onset_eV": null, "reflectance_percent": {"450 nm": 65, "550 nm": 63, "633 nm": 64, "650 nm": 65}, "permittivity_at_633_nm": {"ε1": -7.8, "ε2": 28}, "interband_ε2": {"0.5 eV": 119, "0.75 eV": 71, "1 eV": 55, "1.25 eV": 38, "1.5 eV": 37, "2 eV": 28, "3 eV": 18, "5 eV": 9.0}, "plasmonic_quality_−ε1/ε2_at_633_nm": 0.28, "colour_CIELAB": {"L*": 84, "a*": 1, "b*": -1, "C*": 1}, "sunlight_absorbed_by_an_opaque_piece_percent": 30, "daylight_through_a_10_nm_film_percent": 15, "width_of_hyperbolic_range_eV": 0.0, "absorption_of_a_small_sphere_in_water_um2_per_um3": {"400 to 700 nm": 11, "700 to 1350 nm": 3.3}, "mean_interband_ε2_from_800_to_2500_nm": 58}, "ground_state": {"method": "r²SCAN", "program": "dft", "energy_above_hull_meV_per_atom": 70, "magnetic_order": "none"}, "notes_on_the_results": {"notes": ["The free electrons' plasma energy is 4.85 eV (4.3 across c and 5.8 along c). The plasmon is given for light polarised along c, where the crystal conducts best. With the transitions between bands, the lowest plasmon lies at 9.34 eV, where that polarisation's ε₁ rises through zero and ε₂, with the free electrons' part, is 2.0.", "For light polarised along c, the ε₂ of the transitions between bands is already over 1 at 0.3 eV, the lowest energy that is looked at, so no onset is given. A clear window, in which it stays under 1 just above the plasmon, is looked for only where the plasmon lies under 5 eV.", "At 633 nm, depending on the polarisation, it reflects 65% across c and 62% along c, a contrast of 3 points.", "The absorption of a small sphere of it in water has no strong, clear peak between 0.5 and 5 eV, but rises to 59 μm² per μm³ by 5 eV. The sphere's plasmon needs ε₁ near −3.5 and a small ε₂."]}, "run_times": {"this_property": ["r²SCAN single point with independent-particle optics (7 atoms, 500 k-points, 250-point k-mesh for the optics, 136 bands, k·p interpolation between the k-points): 1.7 min on 4 vCPUs (Intel Xeon)."]}}